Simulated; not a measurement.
{"series": "the reactions of one O vacancy (at O231, a vacancy of O) in a stack of Si₄O₅N₂ on Si(001), by the reagent", "what_changes": "the reagent", "about": "These values are gathered from the members' own records, and the series may have further members that aren't given here. A pair of members is compared in the methods that have both. The methods disagree on it if two put it in opposite orders, each by more than any stated margin, and it's otherwise too close to tell if one is within that margin. Signs are counted likewise. A percentage is null where the mean size is within the margin. Agreement between methods doesn't show that they're right.", "quantities": [{"quantity": "the barrier from the start, in eV", "methods_and_checks": [{"for": ["H that leaves"], "about": "Plane-wave PAW DFT, with waves that fade out about a cutoff of 510 eV and end at 561, the one k-point (¼, ¼, ¼) and 0.01 eV of Gaussian smearing. A learned potential proposed each route, and r²SCAN and HSE06 each relaxed its ends and its elastic band, unless a member's note says otherwise. The other hybrids are single points on HSE06's path, and the other functionals on r²SCAN's. Each member has its own lowest route, so the partner atoms can differ, as well as what the series changes. A route has a start and an end. Each is this route's own local minimum, with the reactants or the products side by side, and their lowest form can lie well under it. Against 10 measured activation energies of H₂'s reaction with dangling bonds and of the H's loss, with zero-point terms, HSE06 was 0.35 eV off on average (16% of their size). That missed our marks, but beat predicting no change between like cases. The others' mean misses were: HISS 0.36 eV (17%), r²SCAN 0.39 eV (18%). At the Si and Ge of a channel, its barriers counted from H₂ in the gas were on average 0.33 eV too low (21%), and its energies to free an H atom 0.48 eV too high (18%). Some of the measured barriers count from H₂ dissolved in the oxide, which could move that first error by 0.1 eV (6%) either way. Those are all in Si, SiGe, SiC or SiO₂, and no other material's, passivant's or step's energy was checked."}, {"for": ["HF", "H₂"], "about": "Plane-wave PAW DFT, with waves that fade out about a cutoff of 510 eV and end at 561, the one k-point (¼, ¼, ¼) and 0.01 eV of Gaussian smearing. A learned potential proposed each route, and r²SCAN and HSE06 each relaxed its ends and its elastic band, unless a member's note says otherwise. The other hybrids are single points on HSE06's path, and the other functionals on r²SCAN's. Each member has its own lowest route, so the partner atoms can differ, as well as what the series changes. A route has a start and an end. Each is this route's own local minimum, with the reactants or the products side by side, and their lowest form can lie well under it. A site alone was relaxed once from the clean stack's structure, with no search for lower forms. Against 10 measured activation energies of H₂'s reaction with dangling bonds and of the H's loss, with zero-point terms, HSE06 was 0.35 eV off on average (16% of their size). That missed our marks, but beat predicting no change between like cases. The others' mean misses were: HISS 0.36 eV (17%), r²SCAN 0.39 eV (18%). At the Si and Ge of a channel, its barriers counted from H₂ in the gas were on average 0.33 eV too low (21%), and its energies to free an H atom 0.48 eV too high (18%). Some of the measured barriers count from H₂ dissolved in the oxide, which could move that first error by 0.1 eV (6%) either way. Those are all in Si, SiGe, SiC or SiO₂, and no other material's, passivant's or step's energy was checked."}], "members": [{"member": "H that leaves", "note": "The step is Si–H–Si → Si–Si + H on a nearby anion, in a cell of charge +1.", "HSE06": 1.89, "HISS": 2.1, "r²SCAN": 1.87}, {"member": "HF", "note": "The step is Si–Si + HF → Si–F + H–Si.", "HSE06": 0.76, "HISS": 0.8, "r²SCAN": 0.61, "r²SCAN+rVV10": 0.61, "RPBE": 0.56}, {"member": "H₂", "note": "The step is Si–Si + H₂ → Si–H + H–Si.", "HSE06": 1.84, "HISS": 2.0, "r²SCAN": 1.77, "r²SCAN+rVV10": 1.77, "RPBE": 1.72}], "agreement": {"margin": 0.05, "all methods": {"on_each_member's_sign": {"agree": 3, "disagree": 0}, "on_each_pair's_order": {"agree": 2, "disagree": 0, "too_close_to_tell": 1}}, "HISS against HSE06": {"on_each_member's_sign": {"agree": 3, "disagree": 0}, "on_each_pair's_order": {"agree": 2, "disagree": 0, "too_close_to_tell": 1}, "mean_difference": 0.137, "mean_absolute_difference_as_percent_of_the_mean_size": 9.1, "mean_absolute_difference_in_changes_between_members_as_percent_of_their_mean_size": 15.0}, "r²SCAN against HSE06": {"on_each_member's_sign": {"agree": 3, "disagree": 0}, "on_each_pair's_order": {"agree": 2, "disagree": 0, "too_close_to_tell": 1}, "mean_difference": -0.08, "mean_absolute_difference_as_percent_of_the_mean_size": 5.3, "mean_absolute_difference_in_changes_between_members_as_percent_of_their_mean_size": 11.5}, "r²SCAN+rVV10 against HSE06": {"on_each_member's_sign": {"agree": 2, "disagree": 0}, "on_each_pair's_order": {"agree": 1, "disagree": 0}, "mean_difference": -0.11, "mean_absolute_difference_as_percent_of_the_mean_size": 8.5, "mean_absolute_difference_in_changes_between_members_as_percent_of_their_mean_size": 7.4}, "RPBE against HSE06": {"on_each_member's_sign": {"agree": 2, "disagree": 0}, "on_each_pair's_order": {"agree": 1, "disagree": 0}, "mean_difference": -0.16, "mean_absolute_difference_as_percent_of_the_mean_size": 12.3, "mean_absolute_difference_in_changes_between_members_as_percent_of_their_mean_size": 7.4}}}, {"quantity": "the reverse barrier, in eV", "methods_and_checks": [{"for": ["H that leaves"], "about": "Plane-wave PAW DFT, with waves that fade out about a cutoff of 510 eV and end at 561, the one k-point (¼, ¼, ¼) and 0.01 eV of Gaussian smearing. A learned potential proposed each route, and r²SCAN and HSE06 each relaxed its ends and its elastic band, unless a member's note says otherwise. The other hybrids are single points on HSE06's path, and the other functionals on r²SCAN's. Each member has its own lowest route, so the partner atoms can differ, as well as what the series changes. A route has a start and an end. Each is this route's own local minimum, with the reactants or the products side by side, and their lowest form can lie well under it. Against 10 measured activation energies of H₂'s reaction with dangling bonds and of the H's loss, with zero-point terms, HSE06 was 0.35 eV off on average (16% of their size). That missed our marks, but beat predicting no change between like cases. The others' mean misses were: HISS 0.36 eV (17%), r²SCAN 0.39 eV (18%). At the Si and Ge of a channel, its barriers counted from H₂ in the gas were on average 0.33 eV too low (21%), and its energies to free an H atom 0.48 eV too high (18%). Some of the measured barriers count from H₂ dissolved in the oxide, which could move that first error by 0.1 eV (6%) either way. Those are all in Si, SiGe, SiC or SiO₂, and no other material's, passivant's or step's energy was checked."}, {"for": ["HF", "H₂"], "about": "Plane-wave PAW DFT, with waves that fade out about a cutoff of 510 eV and end at 561, the one k-point (¼, ¼, ¼) and 0.01 eV of Gaussian smearing. A learned potential proposed each route, and r²SCAN and HSE06 each relaxed its ends and its elastic band, unless a member's note says otherwise. The other hybrids are single points on HSE06's path, and the other functionals on r²SCAN's. Each member has its own lowest route, so the partner atoms can differ, as well as what the series changes. A route has a start and an end. Each is this route's own local minimum, with the reactants or the products side by side, and their lowest form can lie well under it. A site alone was relaxed once from the clean stack's structure, with no search for lower forms. Against 10 measured activation energies of H₂'s reaction with dangling bonds and of the H's loss, with zero-point terms, HSE06 was 0.35 eV off on average (16% of their size). That missed our marks, but beat predicting no change between like cases. The others' mean misses were: HISS 0.36 eV (17%), r²SCAN 0.39 eV (18%). At the Si and Ge of a channel, its barriers counted from H₂ in the gas were on average 0.33 eV too low (21%), and its energies to free an H atom 0.48 eV too high (18%). Some of the measured barriers count from H₂ dissolved in the oxide, which could move that first error by 0.1 eV (6%) either way. Those are all in Si, SiGe, SiC or SiO₂, and no other material's, passivant's or step's energy was checked."}], "members": [{"member": "H that leaves", "note": "The step is Si–H–Si → Si–Si + H on a nearby anion, in a cell of charge +1.", "HSE06": 2.46, "HISS": 2.62, "r²SCAN": 2.33}, {"member": "HF", "note": "The step is Si–Si + HF → Si–F + H–Si.", "HSE06": 2.28, "HISS": 2.45, "r²SCAN": 2.21, "r²SCAN+rVV10": 2.2, "RPBE": 2.05}, {"member": "H₂", "note": "The step is Si–Si + H₂ → Si–H + H–Si.", "HSE06": 2.17, "HISS": 2.36, "r²SCAN": 2.12, "r²SCAN+rVV10": 2.11, "RPBE": 2.06}], "agreement": {"margin": 0.05, "all methods": {"on_each_member's_sign": {"agree": 3, "disagree": 0}, "on_each_pair's_order": {"agree": 2, "disagree": 0, "too_close_to_tell": 1}}, "HISS against HSE06": {"on_each_member's_sign": {"agree": 3, "disagree": 0}, "on_each_pair's_order": {"agree": 3, "disagree": 0}, "mean_difference": 0.173, "mean_absolute_difference_as_percent_of_the_mean_size": 7.5, "mean_absolute_difference_in_changes_between_members_as_percent_of_their_mean_size": 10.3}, "r²SCAN against HSE06": {"on_each_member's_sign": {"agree": 3, "disagree": 0}, "on_each_pair's_order": {"agree": 3, "disagree": 0}, "mean_difference": -0.0833, "mean_absolute_difference_as_percent_of_the_mean_size": 3.6, "mean_absolute_difference_in_changes_between_members_as_percent_of_their_mean_size": 27.6}, "r²SCAN+rVV10 against HSE06": {"on_each_member's_sign": {"agree": 2, "disagree": 0}, "on_each_pair's_order": {"agree": 1, "disagree": 0}, "mean_difference": -0.07, "mean_absolute_difference_as_percent_of_the_mean_size": 3.1, "mean_absolute_difference_in_changes_between_members_as_percent_of_their_mean_size": 18.2}, "RPBE against HSE06": {"on_each_member's_sign": {"agree": 2, "disagree": 0}, "on_each_pair's_order": {"agree": 0, "disagree": 0, "too_close_to_tell": 1}, "mean_difference": -0.17, "mean_absolute_difference_as_percent_of_the_mean_size": 7.6, "mean_absolute_difference_in_changes_between_members_as_percent_of_their_mean_size": 109.1}}}, {"quantity": "the reaction energy, in eV", "methods_and_checks": [{"for": ["H that leaves"], "about": "Plane-wave PAW DFT, with waves that fade out about a cutoff of 510 eV and end at 561, the one k-point (¼, ¼, ¼) and 0.01 eV of Gaussian smearing. A learned potential proposed each route, and r²SCAN and HSE06 each relaxed its ends and its elastic band, unless a member's note says otherwise. The other hybrids are single points on HSE06's path, and the other functionals on r²SCAN's. Each member has its own lowest route, so the partner atoms can differ, as well as what the series changes. A route has a start and an end. Each is this route's own local minimum, with the reactants or the products side by side, and their lowest form can lie well under it. Against 10 measured activation energies of H₂'s reaction with dangling bonds and of the H's loss, with zero-point terms, HSE06 was 0.35 eV off on average (16% of their size). That missed our marks, but beat predicting no change between like cases. The others' mean misses were: HISS 0.36 eV (17%), r²SCAN 0.39 eV (18%). At the Si and Ge of a channel, its barriers counted from H₂ in the gas were on average 0.33 eV too low (21%), and its energies to free an H atom 0.48 eV too high (18%). Some of the measured barriers count from H₂ dissolved in the oxide, which could move that first error by 0.1 eV (6%) either way. Those are all in Si, SiGe, SiC or SiO₂, and no other material's, passivant's or step's energy was checked."}, {"for": ["HF", "H₂"], "about": "Plane-wave PAW DFT, with waves that fade out about a cutoff of 510 eV and end at 561, the one k-point (¼, ¼, ¼) and 0.01 eV of Gaussian smearing. A learned potential proposed each route, and r²SCAN and HSE06 each relaxed its ends and its elastic band, unless a member's note says otherwise. The other hybrids are single points on HSE06's path, and the other functionals on r²SCAN's. Each member has its own lowest route, so the partner atoms can differ, as well as what the series changes. A route has a start and an end. Each is this route's own local minimum, with the reactants or the products side by side, and their lowest form can lie well under it. A site alone was relaxed once from the clean stack's structure, with no search for lower forms. Against 10 measured activation energies of H₂'s reaction with dangling bonds and of the H's loss, with zero-point terms, HSE06 was 0.35 eV off on average (16% of their size). That missed our marks, but beat predicting no change between like cases. The others' mean misses were: HISS 0.36 eV (17%), r²SCAN 0.39 eV (18%). At the Si and Ge of a channel, its barriers counted from H₂ in the gas were on average 0.33 eV too low (21%), and its energies to free an H atom 0.48 eV too high (18%). Some of the measured barriers count from H₂ dissolved in the oxide, which could move that first error by 0.1 eV (6%) either way. Those are all in Si, SiGe, SiC or SiO₂, and no other material's, passivant's or step's energy was checked."}], "members": [{"member": "H that leaves", "note": "The step is Si–H–Si → Si–Si + H on a nearby anion, in a cell of charge +1.", "HSE06": -0.57, "HISS": -0.52, "r²SCAN": -0.46}, {"member": "HF", "note": "The step is Si–Si + HF → Si–F + H–Si.", "HSE06": -1.52, "HISS": -1.65, "r²SCAN": -1.6, "r²SCAN+rVV10": -1.58, "RPBE": -1.5}, {"member": "H₂", "note": "The step is Si–Si + H₂ → Si–H + H–Si.", "HSE06": -0.33, "HISS": -0.36, "r²SCAN": -0.35, "r²SCAN+rVV10": -0.34, "RPBE": -0.34}], "agreement": {"margin": 0.05, "all methods": {"on_each_member's_sign": {"agree": 3, "disagree": 0}, "on_each_pair's_order": {"agree": 3, "disagree": 0}}, "HISS against HSE06": {"on_each_member's_sign": {"agree": 3, "disagree": 0}, "on_each_pair's_order": {"agree": 3, "disagree": 0}, "mean_difference": -0.0367, "mean_absolute_difference_as_percent_of_the_mean_size": 8.7, "mean_absolute_difference_in_changes_between_members_as_percent_of_their_mean_size": 15.1}, "r²SCAN against HSE06": {"on_each_member's_sign": {"agree": 3, "disagree": 0}, "on_each_pair's_order": {"agree": 3, "disagree": 0}, "mean_difference": 0.00333, "mean_absolute_difference_as_percent_of_the_mean_size": 8.7, "mean_absolute_difference_in_changes_between_members_as_percent_of_their_mean_size": 16.0}, "r²SCAN+rVV10 against HSE06": {"on_each_member's_sign": {"agree": 2, "disagree": 0}, "on_each_pair's_order": {"agree": 1, "disagree": 0}, "mean_difference": -0.035, "mean_absolute_difference_as_percent_of_the_mean_size": 3.8, "mean_absolute_difference_in_changes_between_members_as_percent_of_their_mean_size": 4.2}, "RPBE against HSE06": {"on_each_member's_sign": {"agree": 2, "disagree": 0}, "on_each_pair's_order": {"agree": 1, "disagree": 0}, "mean_difference": 0.005, "mean_absolute_difference_as_percent_of_the_mean_size": 1.6, "mean_absolute_difference_in_changes_between_members_as_percent_of_their_mean_size": 2.5}}}, {"quantity": "the top's height over the separated reactants, with the site neutral, any molecule in the gas and any carrier at the band edge of Si, in eV", "methods_and_checks": ["Plane-wave PAW DFT, with waves that fade out about a cutoff of 510 eV and end at 561, the one k-point (¼, ¼, ¼) and 0.01 eV of Gaussian smearing. A learned potential proposed each route, and r²SCAN and HSE06 each relaxed its ends and its elastic band, unless a member's note says otherwise. The other hybrids are single points on HSE06's path, and the other functionals on r²SCAN's. Each member has its own lowest route, so the partner atoms can differ, as well as what the series changes. A route has a start and an end. Each is this route's own local minimum, with the reactants or the products side by side, and their lowest form can lie well under it. A site alone was relaxed once from the clean stack's structure, with no search for lower forms. Against 10 measured activation energies of H₂'s reaction with dangling bonds and of the H's loss, with zero-point terms, HSE06 was 0.35 eV off on average (16% of their size). That missed our marks, but beat predicting no change between like cases. The others' mean misses were: HISS 0.36 eV (17%), r²SCAN 0.39 eV (18%). At the Si and Ge of a channel, its barriers counted from H₂ in the gas were on average 0.33 eV too low (21%), and its energies to free an H atom 0.48 eV too high (18%). Some of the measured barriers count from H₂ dissolved in the oxide, which could move that first error by 0.1 eV (6%) either way. Those are all in Si, SiGe, SiC or SiO₂, and no other material's, passivant's or step's energy was checked."], "members": [{"member": "HF", "note": "The step is Si–Si + HF → Si–F + H–Si.", "HSE06": 1.27, "HISS": 1.28, "r²SCAN": 0.88, "r²SCAN+rVV10": 0.71, "RPBE": 1.5}, {"member": "H₂", "note": "The step is Si–Si + H₂ → Si–H + H–Si.", "HSE06": 2.27, "HISS": 2.38, "r²SCAN": 2.14, "r²SCAN+rVV10": 2.04, "RPBE": 2.46}], "agreement": {"margin": 0.05, "all methods": {"on_each_member's_sign": {"agree": 2, "disagree": 0}, "on_each_pair's_order": {"agree": 1, "disagree": 0}}, "HISS against HSE06": {"on_each_member's_sign": {"agree": 2, "disagree": 0}, "on_each_pair's_order": {"agree": 1, "disagree": 0}, "mean_difference": 0.06, "mean_absolute_difference_as_percent_of_the_mean_size": 3.4, "mean_absolute_difference_in_changes_between_members_as_percent_of_their_mean_size": 10.0}, "r²SCAN against HSE06": {"on_each_member's_sign": {"agree": 2, "disagree": 0}, "on_each_pair's_order": {"agree": 1, "disagree": 0}, "mean_difference": -0.26, "mean_absolute_difference_as_percent_of_the_mean_size": 14.7, "mean_absolute_difference_in_changes_between_members_as_percent_of_their_mean_size": 26.0}, "r²SCAN+rVV10 against HSE06": {"on_each_member's_sign": {"agree": 2, "disagree": 0}, "on_each_pair's_order": {"agree": 1, "disagree": 0}, "mean_difference": -0.395, "mean_absolute_difference_as_percent_of_the_mean_size": 22.3, "mean_absolute_difference_in_changes_between_members_as_percent_of_their_mean_size": 33.0}, "RPBE against HSE06": {"on_each_member's_sign": {"agree": 2, "disagree": 0}, "on_each_pair's_order": {"agree": 1, "disagree": 0}, "mean_difference": 0.21, "mean_absolute_difference_as_percent_of_the_mean_size": 11.9, "mean_absolute_difference_in_changes_between_members_as_percent_of_their_mean_size": 4.0}}}]}